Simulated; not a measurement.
{"material": "amorphous Ta₇₄Ge₁₇Ti₉ oxide", "nominal_atomic_percent": {"Ge": 5.04, "O": 70.33, "Ta": 21.96, "Ti": 2.67}, "how_its_cells_were_made": "The learned potential PET-MAD-S 1.6 cooled 6 melts of about 100 atoms (starting temperature 4100 to 4400 K) at 89 to 97 K/ps, with its pressure corrected to DFT's, to 45% of their starting temperature, and then to 300 K in a few ps. VASP, in r²SCAN+rVV10 without spin, then relaxed each glass's atoms and volume at 0 K. Springs kept the hot anions from pairing. So fast a quench leaves more disorder than a real glass has, and the composition may really crystallise or unmix.", "cell": "Number 1 of 6. One cell's values scatter about the glass's.", "atoms_in_the_cell": {"Ge": 5, "O": 71, "Ta": 22, "Ti": 3}, "structure": {"method": "A learned potential's quench, last relaxed in r²SCAN+rVV10 by our DFT code.", "cubic_cell_side_angstrom": 11.142, "positions_angstrom": {"Ge": [[8.81, 1.43, 10.24], [7.73, 4.23, 6.58], [2.04, 10.58, 3.45], [5.76, 7.18, 5.99], [2.8, 8.28, 8.97]], "O": [[3.49, 0.2, 2.72], [9.72, 2.82, 10.77], [3.75, 0.28, 9.68], [0.92, 10.36, 2.1], [8.63, 10.56, 6.35], [7.1, 1.35, 6.36], [9.23, 8.08, 2.91], [5.51, 6.19, 7.41], [4.26, 7.83, 5.35], [9.77, 0.04, 10.79], [5.96, 1.31, 9.85], [6.23, 1.23, 2.58], [7.36, 10.0, 9.57], [8.2, 1.48, 8.64], [2.36, 9.03, 4.11], [6.43, 8.7, 6.64], [9.4, 8.07, 6.73], [10.75, 4.79, 1.18], [7.07, 3.88, 5.0], [0.78, 8.91, 6.17], [0.14, 6.19, 7.62], [2.65, 4.77, 8.03], [5.01, 2.82, 0.77], [8.04, 3.39, 2.53], [7.84, 8.74, 0.62], [7.05, 9.76, 4.25], [8.81, 7.54, 9.36], [10.76, 0.5, 6.82], [9.82, 5.11, 9.31], [9.06, 3.17, 6.84], [5.65, 11.0, 7.75], [8.25, 5.82, 6.89], [8.35, 10.76, 2.22], [10.62, 2.24, 5.07], [6.56, 3.74, 7.77], [4.96, 6.58, 0.23], [9.15, 5.58, 3.52], [4.45, 8.76, 9.39], [4.25, 4.75, 5.75], [2.17, 1.08, 7.41], [1.92, 9.68, 8.4], [3.12, 8.41, 1.5], [0.74, 1.38, 9.95], [1.57, 2.12, 1.12], [0.43, 3.1, 7.56], [10.3, 9.64, 8.76], [1.69, 0.62, 4.67], [4.09, 3.01, 3.75], [7.29, 4.42, 10.9], [6.1, 5.29, 2.1], [8.49, 1.19, 4.32], [10.28, 1.43, 1.94], [1.12, 4.3, 10.29], [6.66, 6.49, 4.63], [2.77, 7.39, 7.5], [4.5, 2.55, 7.58], [10.57, 8.73, 0.21], [1.9, 6.17, 5.06], [0.66, 7.22, 1.94], [4.85, 4.55, 9.59], [7.72, 1.49, 0.52], [1.62, 4.33, 2.93], [1.9, 7.66, 10.34], [3.26, 4.66, 0.8], [8.86, 6.31, 0.86], [5.11, 0.28, 5.15], [1.5, 10.4, 10.93], [2.04, 3.37, 5.42], [3.82, 6.02, 3.19], [5.44, 10.62, 0.4], [5.92, 8.26, 2.46]], "Ta": [[4.7, 1.27, 3.65], [9.0, 9.11, 10.32], [0.82, 4.62, 8.47], [7.73, 9.05, 2.5], [5.36, 4.64, 0.22], [4.51, 7.21, 1.92], [1.55, 4.03, 1.05], [4.5, 4.52, 7.63], [9.19, 4.66, 10.99], [2.97, 4.65, 4.27], [6.7, 10.41, 5.92], [8.51, 1.54, 2.49], [6.17, 1.76, 8.0], [2.05, 0.28, 9.08], [2.36, 7.83, 5.65], [10.38, 9.64, 6.96], [1.11, 1.91, 6.0], [5.5, 10.31, 9.66], [9.19, 1.44, 6.08], [7.37, 5.02, 3.5], [1.28, 8.57, 0.79], [0.4, 0.69, 0.57]], "Ti": [[5.88, 1.26, 0.59], [10.05, 6.48, 2.18], [9.5, 6.65, 7.88]]}}, "density": {"method": "The volume that VASP's r²SCAN+rVV10 gave after the learned potential's quench.", "known_error": "It was 4% from the measured density (root mean square) in 45 oxide glasses and dense films.", "g_per_cm3": 6.75}, "thermal_conductivity": {"method": "Calculated by the harmonic theory of Allen and Feldman, in r²SCAN+rVV10 without spin, by our plane-wave PAW DFT code. That relaxed the cell's atoms again at its volume, to 0.003 eV/Å, and found its force constants by perturbation theory, at 500 eV and Γ. They were interpolated to 4×4×4 wavevectors, with the long-ranged forces of the Born charges. A mode's diffusivity sums its couplings to the others by the heat flux, and we gave that sum's delta function a Gaussian's standard deviation of 1.1 meV, which is four spacings of the lower half of the modes. The modes have Bose–Einstein statistics, and the structure is frozen at every temperature. Anharmonicity, the long free paths of sound waves, any electrons' heat and a film's interfaces are left out.", "known_error": "It usually reads low, and it failed its check on films. For about 55 bulk oxide glasses at room temperature, it gave a median 0.8 of the measured value, and 0.65 to 1.1 for eight in ten. About a quarter of those were measured as diffusivities, which we multiplied by our own heat capacities. For 19 oxide and nitride films the median was 0.8 too, but that range was 0.5 to 1.6, and it predicted the changes between one laboratory's films no better than assuming none. In–Zn and In–Ga–Zn oxides read 0.45 to 0.75, and no oxide of Hf or Zr could be checked. Other temperatures are nearly unchecked, and the cold values can be much lower still, as Si₃N₄'s was at 100 K.", "at_300_k_w_per_m_k": 0.688, "along_x_y_and_z_at_300_k_w_per_m_k": [0.696, 0.671, 0.697], "by_temperature_w_per_m_k": {"100 K": 0.375, "150 K": 0.497, "200 K": 0.581, "250 K": 0.642, "300 K": 0.688, "400 K": 0.749, "500 K": 0.786, "600 K": 0.809}}, "dielectric_response": {"method": "Perturbation theory in r²SCAN+rVV10 by our DFT code, on a shifted 2×2×2 mesh, with the ions' part from the harmonic modes at Γ. One soft mode can dominate that part in a cell.", "known_error": "These weren't themselves checked against measurements. In 356 oxide cells both constants were a median 2% above those of a method in VASP, whose static constant erred by about 25% against measured oxides. That one was 1.6 to 1.8 times too high for five of nine films with much La or Zr, and only 0.4 to 0.6 of the four highest measured constants, those of Nb₂O₅, SrTa₂O₆, LaLuO₃ and a bismuth borate.", "electronic_dielectric_constant": 4.19, "static_dielectric_constant": 18.7, "mean_born_charges_e": {"Ge": 4.04, "O": -2.43, "Ta": 6.25, "Ti": 4.96}}, "run_times": ["r²SCAN+rVV10 relaxation, perturbation theory with a field and Allen–Feldman sums in our DFT code (101 atoms): 650 s on 16 vCPUs (AMD EPYC)."]}